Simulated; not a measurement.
{"formula": "Ag6GaSn", "space_group": "P4/mmm", "property": "electric field gradients and quadrupole couplings", "method": {"name": "r²SCAN", "program": "dft", "known_error": "In our tests on 74 crystals, 83 quadrupole couplings of various elements lay typically 10% from the measured ones, and within 25% four times in five, though small ones can be far off."}, "notes": ["Spin–orbit coupling is left out, which can move the gradients at and beside Sn. In our tests it moved some heavy elements' by next to nothing, and Bi's in Bi₂Se₃ by over half.", "The remaining notes are on the crystal's structure and ground state.", "r²SCAN puts grey tin, the reference for Sn, about 0.1 eV per atom too far below white tin, the metal (against the real difference in Mehl et al., arXiv:2010.07168). So a metal's formation energy can be about 0.1 eV too high for each Sn atom, as our fit to measured intermetallics also finds, with a wide scatter. That changes its energy above the hull only where elemental Sn is a competing phase."], "caution": "Some of these results are doubtful; see the notes after them.", "structure": {"cell": {"a": 4.146, "c": 8.332}, "sites": [["Ag", "1a", 0, 0, 0], ["Ag", "1b", 0, 0, 0.5], ["Ag", "4i", 0, 0.5, 0.2393], ["Ga", "1c", 0.5, 0.5, 0], ["Sn", "1d", 0.5, 0.5, 0.5]], "relaxed_in": "r²SCAN", "starting_structure": "a calculated one from the Alexandria database"}, "values": {"sites": null}, "ground_state": {"method": "r²SCAN", "program": "dft", "energy_above_hull_meV_per_atom": 47, "magnetic_order": "none"}, "notes_on_the_results": {"notes": ["The gradients are for atoms at rest. Vzz is the tensor's principal value of largest size, in 10²¹ V/m², and η its asymmetry. C_Q is the size of eQVzz/h, for ⁶⁹Ga, which has spin 3/2 and Q = +171 mb (Stone, IAEA, INDC(NDS)-0833, 2021). A site's number counts its element's sites in the structure's order. None is given as a value, since a gradient at Ga didn't settle.", "The gradient at Ga didn't settle, since its Vzz of about −0.27 changes by 0.12 on a coarser mesh of k-points.", "Vzz at other sites: Ag1 −3.57, Ag2 −1.63, Ag3 −2.80, Sn +1.34.", "At another element's site that isn't called unsure, a coarser mesh of k-points may change the gradient by up to a quarter, or by 0.04 × 10²¹ V/m² where it is small."]}, "run_times": {"this_property": ["r²SCAN single point with electric field gradients (8 atoms, 2,744 k-points): 15 s on 16 vCPUs (AMD EPYC).", "r²SCAN single point with electric field gradients (8 atoms, 1,280 k-points): 27 s on 4 vCPUs (AMD EPYC).", "Together these used 5.8 vCPU-minutes."]}}